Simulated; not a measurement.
{"title": "On bare hexagonal La₂O₃(0001), one La atom takes 3 acnac", "sort": "removal by an acid", "process": "A model of a step in thermal atomic layer etching. Materials and reagents are varied systematically, so this pair needn't be a known or workable etch.", "surface": "bare hexagonal La₂O₃(0001). The reacting atom is one of the top La atoms, chosen for its low coordination. It starts with 6 O as neighbours.", "notation": "Each energy is that of its equation's right side less the left, so it's negative where energy is released. What isn't in square brackets is a gas. acnac is 4-iminopent-2-en-2-olate.", "series": [{"series": "On oxides, a metal atom takes 3 acnac", "what_changes": "the surface", "here": "bare hexagonal La₂O₃(0001)"}, {"series": "On bare hexagonal La₂O₃(0001), one La atom takes 3 of an anionic ligand", "what_changes": "the ligand", "here": "acnac"}, {"series": "On bare hexagonal La₂O₃(0001), one La atom takes one acnac after another", "what_changes": "their number", "here": 3}, {"series": "On oxides, a metal atom takes as many acnac as its valence", "what_changes": "the surface", "here": "bare hexagonal La₂O₃(0001)"}], "method": {"slab": "The slab was cut from the bulk crystal, with 2 layers of five planes, of which the lowest is held. Its back is bare and relaxed. For this record DFT relaxed all but the 45 held atoms of the slab's 90 (La₃₆O₅₄), in a periodic cell of 11.79 by 11.79 Å at 120° (1.20 nm²) that is 30 Å high.", "dft": "Plane-wave PAW DFT in our DFT code, with a cutoff of 570 eV (around which the plane waves fade out), a 2×2 mesh of k-points shifted from Γ by 0.5 and 0.5 of a step, Gaussian smearing of 0.02 eV and a dipole correction. Each gas is one molecule in a box, at the same cutoff. Structures were converged on r²SCAN+rVV10's own forces, to 0.03 eV/Å unless a doubt says otherwise, by our optimiser, in which a learned potential only chooses the next point. Each energy is then a single point with a search for lower electronic states, magnetic ones included. The values in HSE06-D3(BJ), rev-vdW-DF2, RPBE and ωB97M-V are such single points on r²SCAN+rVV10's structures, and not those methods' own minima or saddles. RPBE has no dispersion term, so can put a state that dispersion binds, as it does a large adsorbed molecule, far too high.", "search": "Each changed surface was searched with the potential PET-MAD-S 1.6, learned from r²SCAN without spin, with D3(BJ) added, in 432 to 624 relaxations from random starts, short hot dynamics, ligands placed anew, hops of anions and hops of protons. Only forms in which every ligand is whole and bonded to the reacting atom, and no other metal atom has moved by over 1.6 Å, were counted. Those counts include a deeper search, from new starts and with more moves of anions, for the surface with 2 acnac on its La atom and 2 H on its O atoms, the surface with 3 acnac on its La atom and 3 H on its O atoms and the surface without its La atom and with 3 H in its place. The vacancy was also searched without the limit on moves, which gained 0.1 eV at most. More starts were then made from these states' forms and their relatives' (with other ligands, or more or fewer, on this slab or a like one), and most were first relaxed and ranked with a second learned potential. Such a start led DFT to the given form of [the surface with 3 acnac on its La atom and 3 H on its O atoms]. This record's counts and times leave out that ranking, and the starts that weren't kept. Molecules' shapes and spins were searched with the learned potential OrbMol-v2. DFT relaxed the lowest one or few of each, and its own lowest is given. A lower form may exist.", "crystal": "The bulk crystal is La₂O₃ in the space group P-3m1, relaxed in r²SCAN+rVV10, with a 6×6×3 mesh of k-points."}, "known_errors": ["This sort missed our check against whether acetylacetone etches oxide powders continuously, a little or not at all, which tests only an order. Over 9 cases, the energy of an atom's whole removal from one flat face in r²SCAN+rVV10 put 7 of 20 like pairs (35%) in the measured order, where the mark was 75% and chance gives 50%. So these energies alone don't tell which oxides an acid etches. No other acid was tested. Split afterwards, 4 of 6 pairs of one valence were right, but only 3 of the other 14. The likely reason is that these energies lack the entropy of the gas that is used up, and so favour a metal that takes more ligands.", "A search with twice the effort and another seed led DFT to a form of one of the changed surfaces over 0.1 eV lower in 11 of 46 repeated cases (by up to 1.33 eV). Those repeats were made without any deeper search. On halides, slabs with 1.5 to 2.1 times the atoms changed 12 cases' energies by 0.076 eV on average (2.1% of their mean size), and by at most 0.22. VASP, on the same structures and where it found the same total moments, changed 26 cases' energies by 0.035 eV on average (1.3% of their mean size), and by at most 0.18. A finer k-mesh changed 24 cases' energies by 0.007 eV on average (0.2% of their mean size), and by at most 0.08.", "With two or more ligands on the atom, one search alone can miss a far lower form. ", "Molecules and crystals passed our check of the changes between like cases, against measured or tabulated enthalpies, which include the vibrations that these energies lack. r²SCAN+rVV10's mean errors, with their shares of the enthalpies' mean size, were 0.17 eV (5%) for 19 sublimations of halides, 0.10 eV (9%) for 13 gaseous dimers and adducts, 0.31 eV (33%) for 9 gas reactions that each exchange two to four F for Cl (half of it from InF₃ alone) and 0.33 eV (35%) for 4 reactions that form gaseous acetylacetonates. In the first two groups its values mostly lie above the enthalpies. On r²SCAN+rVV10's structures the four shares were 4, 8, 50 and 52% in HSE06-D3(BJ); 11, 10, 39 and 46% in rev-vdW-DF2; 43, 42, 41 and 53% in RPBE; 4, 5, 35 and 24% in ωB97M-V.", "Energies are electronic ones, extrapolated to no smearing, with no zero-point, thermal or entropy terms and no spin–orbit coupling. They hold for this slab and coverage, and the slab's size wasn't varied for this case.", "These are differences between minima. No barrier was calculated, nor any decomposition of the ligands, and each gas is the one written molecule, though some would condense or form larger ones."], "doubts": ["Some of these results are doubtful; see the notes after them."], "values": [{"quantity": "energy to take up the last ligand from its acid", "definition": "[the surface with 2 acnac on its La atom and 2 H on its O atoms] + Hacnac → [the surface with 3 acnac on its La atom and 3 H on its O atoms]", "eV": {"r²SCAN+rVV10": -1.6, "HSE06-D3(BJ)": -1.72, "rev-vdW-DF2": -1.28, "RPBE": 0.12, "ωB97M-V": -1.86}, "agreement": "The 4 methods with dispersion agree on the sign, and span 0.58 eV, or 36% of r²SCAN+rVV10's value. RPBE, without dispersion, has the opposite sign to r²SCAN+rVV10."}, {"quantity": "energy for the atom to leave with its ligands", "definition": "[the surface with 3 acnac on its La atom and 3 H on its O atoms] → [the surface without its La atom and with 3 H in its place] + La(acnac)₃", "eV": {"r²SCAN+rVV10": 4.25, "HSE06-D3(BJ)": 4.77, "rev-vdW-DF2": 3.37, "RPBE": -1.16, "ωB97M-V": 4.54}, "agreement": "The 4 methods with dispersion agree on the sign, and span 1.40 eV, or 33% of r²SCAN+rVV10's value. RPBE, without dispersion, has the opposite sign to r²SCAN+rVV10."}, {"quantity": "energy of the whole removal from this site", "definition": "[the starting surface] + 3 Hacnac → [the surface without its La atom and with 3 H in its place] + La(acnac)₃", "eV": {"r²SCAN+rVV10": -0.65, "HSE06-D3(BJ)": -0.6, "rev-vdW-DF2": -0.54, "RPBE": -0.82, "ωB97M-V": -0.81}, "agreement": "The 4 methods with dispersion agree on the sign, and span 0.27 eV, or 42% of r²SCAN+rVV10's value. RPBE, without dispersion, has the same sign as r²SCAN+rVV10."}, {"quantity": "energy of the whole removal from the bulk crystal", "definition": "[one La atom's share of the bulk crystal] + 3 Hacnac → La(acnac)₃ + 1.5 H₂O", "eV": {"r²SCAN+rVV10": 0.88, "HSE06-D3(BJ)": 0.97, "rev-vdW-DF2": 0.85, "RPBE": 0.28, "ωB97M-V": 0.75}, "agreement": "The 4 methods with dispersion agree on the sign, and span 0.22 eV, or 25% of r²SCAN+rVV10's value. RPBE, without dispersion, has the same sign as r²SCAN+rVV10."}], "notes": ["With 3 acnac, 1 of the surface's own O has changed site. That state's energy includes this, on which the methods can differ much.", "With 3 acnac, a ligand is mainly bonded to a neighbouring La atom."], "states": {"about": "All of these are r²SCAN+rVV10's, unless a key names another method. An atom's number is its place in the cell, and a bonded neighbour is any atom within about 1.3 times the sum of the covalent radii. A slab's gap and edges are those of the whole thin slab at its k-points, surface states and underside included, so they aren't the material's own. Those points omit Γ, so they can overstate even the slab's gap, and serve only to compare states. Where a molecule has no bound empty level, its LUMO is a state of its box. The dipole is the whole cell's, and is positive where its positive end is on top. Numbers differ from state to state. Positions are those of the reacting atom, its ligands and their bonded neighbours, or of the atoms around a vacancy, with the vacuum along +z.", "each": [{"state": "the starting surface", "formula": "La₃₆O₅₄", "bonded_neighbours_Å": {"La78": "O87 2.35, O90 2.35, O86 2.35, O69 2.72, O70 2.72, O72 2.72"}, "bonds_that_tie_it_to_the_surface_Å": {"La78": [2.35, 2.35, 2.35, 2.72, 2.72, 2.72]}, "bader_charges_e": {"La78": 2.09}, "gap_eV": {"r²SCAN+rVV10": 4.45, "HSE06-D3(BJ)": 5.39}, "band_edges_from_the_vacuum_eV": {"r²SCAN+rVV10": {"highest_filled": -5.74, "lowest_empty": -1.29}, "HSE06-D3(BJ)": {"highest_filled": -6.37, "lowest_empty": -0.98}}, "dipole_e_Å": 0.01}, {"state": "the surface with 2 acnac on its La atom and 2 H on its O atoms", "formula": "La₃₆C₁₀H₁₈N₂O₅₆", "other_starts_relaxed_by_dft_lie_higher_by_eV": [0.01, 0.05, 0.06], "bonded_neighbours_Å": {"La78": "O87 2.38, O72 2.39, O86 2.39, O91 2.59, O90 2.67, O108 2.90, O70 2.93, N97 2.72", "H106": "O90 0.96", "H107": "O82 0.96"}, "bonds_that_tie_it_to_the_surface_Å": {"La78": [2.38, 2.39, 2.39, 2.67, 2.93]}, "ligands'_bonds_to_metal_atoms_Å": ["acnac: O91–La74 2.77, O91–La78 2.59, N97–La76 3.05, N97–La78 2.72", "acnac: O108–La78 2.90, O108–La81 2.65, C109–La77 3.03, N114–La80 3.00, N114–La81 2.70"], "rise_from_its_starting_place_Å": 0.23, "bader_charges_e": {"La78": 2.16, "O91": -1.28, "N97": -1.28, "O108": -1.27, "N114": -1.28, "sum over the ligands": -1.63}, "gap_eV": {"r²SCAN+rVV10": 2.93, "HSE06-D3(BJ)": 3.94}, "dipole_e_Å": 0.6}, {"state": "the surface with 3 acnac on its La atom and 3 H on its O atoms", "formula": "La₃₆C₁₅H₂₇N₃O₅₇", "other_starts_relaxed_by_dft_lie_higher_by_eV": [0.19, 0.23, 0.23, 0.24, 0.24, 0.27, 0.27], "bonded_neighbours_Å": {"La78": "O87 2.28, O86 2.30, O90 2.35, O94 2.58, N115 2.85, N130 3.05, La63 4.11", "H91": "O85 0.96", "H92": "O83 0.96", "H93": "O89 0.96"}, "bonds_that_tie_it_to_the_surface_Å": {"La78": [2.28, 2.3, 2.35]}, "ligands'_bonds_to_metal_atoms_Å": ["acnac: O94–La77 2.60, O94–La78 2.58, N100–La74 2.85, N100–La77 2.93", "acnac: O109–La74 2.57, O109–La80 2.62, N115–La75 3.15, N115–La78 2.85", "acnac: O124–La73 2.90, O124–La75 2.53, O124–La76 2.85, N130–La76 2.74, N130–La78 3.05"], "rise_from_its_starting_place_Å": 0.45, "bader_charges_e": {"La78": 2.13, "O94": -1.3, "N100": -1.31, "O109": -1.3, "N115": -1.28, "O124": -1.29, "N130": -1.27, "sum over the ligands": -2.47}, "gap_eV": {"r²SCAN+rVV10": 2.88, "HSE06-D3(BJ)": 3.87}, "band_edges_from_the_vacuum_eV": {"r²SCAN+rVV10": {"highest_filled": -4.24, "lowest_empty": -1.36}, "HSE06-D3(BJ)": {"highest_filled": -4.83, "lowest_empty": -0.96}}, "dipole_e_Å": 0.86}, {"state": "Hacnac", "formula": "C₅H₉NO", "bonded_neighbours_Å": {"H1": "N8 1.02"}, "bader_charges_e": {"H1": 0.51, "O2": -1.21, "N8": -1.28}}, {"state": "the surface without its La atom and with 3 H in its place", "formula": "La₃₅H₃O₅₄", "other_starts_relaxed_by_dft_lie_higher_by_eV": [0.25, 0.39, 0.44], "bonded_neighbours_Å": {"H90": "O85 0.96", "H91": "O86 0.96", "H92": "O89 0.96", "O85": "H90 0.96, La77 2.44, La74 2.44", "O86": "H91 0.96, La76 2.44, La75 2.45", "O89": "H92 0.96, La78 2.44, La80 2.45", "O70": "La61 2.47, La78 2.58, La76 2.59, La63 2.83, La60 2.84", "O72": "La62 2.45, La80 2.49, La77 2.66, La63 2.74, La59 2.90", "O69": "La56 2.45, La75 2.50, La74 2.65, La60 2.75, La59 2.90"}, "gap_eV": {"r²SCAN+rVV10": 4.36, "HSE06-D3(BJ)": 5.16}, "dipole_e_Å": 0.13}, {"state": "La(acnac)₃", "formula": "LaC₁₅H₂₄N₃O₃", "bonded_neighbours_Å": {"La1": "O32 2.35, O17 2.35, O2 2.35, N23 2.57, N8 2.57, N38 2.57"}, "bader_charges_e": {"La1": 2.23, "O2": -1.28, "N8": -1.27, "O17": -1.28, "N23": -1.27, "O32": -1.28, "N38": -1.28}, "homo_lumo_gap_eV": {"r²SCAN+rVV10": 3.54, "HSE06-D3(BJ)": 4.35}}, {"state": "H₂O", "formula": "H₂O", "bonded_neighbours_Å": {"H1": "O2 0.96"}, "bader_charges_e": {"H1": 0.57, "O2": -1.14}}]}, "notes_on_the_results": {"doubts": ["In the surface with 2 acnac on its La atom and 2 H on its O atoms the ligands come within 2.2 Å of their periodic images, so its energy is that of a crowded layer.", "In the surface with 3 acnac on its La atom and 3 H on its O atoms the ligands come within 2.5 Å of their periodic images, so its energy is that of a crowded layer."]}, "run_times": ["r²SCAN+rVV10 relaxation in our DFT code, with the learned potential PET-MAD choosing the steps, 21 runs (90 to 138 atoms): 78 to 573 s each on 16 vCPUs (AMD EPYC, AMD EPYC 9755, Intel Xeon, Intel Xeon 6975P-C, Intel Xeon Platinum 8259CL).", "r²SCAN+rVV10 single point in our DFT code, with a search for lower electronic states, 21 runs (90 to 138 atoms): 153 to 485 s each on 16 vCPUs (AMD EPYC, AMD EPYC 9755).", "search for low forms with the learned potential PET-MAD and D3(BJ), 9 runs (92 to 138 atoms): 1,302 to 4,018 s each on 16 vCPUs (AMD EPYC, Intel Xeon).", "search for low forms with the learned potential PET-MAD and D3(BJ) (90 atoms): 1,950 s on 32 vCPUs (AMD EPYC).", "rev-vdW-DF2 single point in our DFT code, with a search for lower electronic states, 5 runs (90 to 138 atoms): 117 to 463 s each on 16 vCPUs (AMD EPYC, AMD EPYC 9755, Intel Xeon).", "RPBE single point in our DFT code, with a search for lower electronic states, 5 runs (90 to 138 atoms): 108 to 369 s each on 16 vCPUs (AMD EPYC, AMD EPYC 9755).", "HSE06-D3(BJ) single point in our DFT code, with a search for lower electronic states, 3 runs (90 to 92 atoms): 26 to 36 s each on one H200.", "ωB97M-V single point in our DFT code, with a search for lower electronic states, 2 runs (90 to 92 atoms): 84 to 90 s each on one H200.", "HSE06-D3(BJ) single point in our DFT code, with a search for lower electronic states, 2 runs (122 to 138 atoms): 31 to 32 s each on one H100.", "ωB97M-V single point in our DFT code, with a search for lower electronic states, 3 runs (92 to 138 atoms): 91 to 105 s each on one H100.", "search for a molecule's low forms with the learned potential OrbMol-v2, 3 runs (3 to 46 atoms): 8 to 226 s each on 8 vCPUs (AMD EPYC, Intel Xeon).", "r²SCAN+rVV10 relaxation of a molecule in our DFT code, with the learned potential OrbMol-v2 choosing the steps, 3 runs (3 to 46 atoms): 14 to 113 s each on 16 vCPUs (AMD EPYC, Intel Xeon).", "r²SCAN+rVV10 single point of a molecule in our DFT code, with a search for lower electronic states, 2 runs (3 to 16 atoms): 32 to 53 s each on 8 vCPUs (AMD EPYC).", "rev-vdW-DF2 single point of a molecule in our DFT code, with a search for lower electronic states, 2 runs (3 to 16 atoms): 18 to 33 s each on 8 vCPUs (AMD EPYC).", "RPBE single point of a molecule in our DFT code, with a search for lower electronic states, 2 runs (3 to 16 atoms): 11 to 18 s each on 8 vCPUs (AMD EPYC).", "HSE06-D3(BJ) single point of a molecule in our DFT code, with a search for lower electronic states (16 atoms): 19 s on one H200.", "ωB97M-V single point of a molecule in our DFT code, with a search for lower electronic states (16 atoms): 20 s on one H200.", "a run of our DFT code that needed more memory (92 atoms): 259 s on 16 vCPUs (AMD EPYC).", "r²SCAN+rVV10 single point of a molecule in our DFT code, with a search for lower electronic states (46 atoms): 133 s on 16 vCPUs (AMD EPYC).", "rev-vdW-DF2 single point of a molecule in our DFT code, with a search for lower electronic states (46 atoms): 100 s on 16 vCPUs (AMD EPYC 9755).", "RPBE single point of a molecule in our DFT code, with a search for lower electronic states (46 atoms): 100 s on 16 vCPUs (Intel Xeon).", "HSE06-D3(BJ) single point of a molecule in our DFT code, with a search for lower electronic states (46 atoms): 16 s on one H100.", "ωB97M-V single point of a molecule in our DFT code, with a search for lower electronic states (46 atoms): 53 s on one H100.", "HSE06-D3(BJ) single point of a molecule in our DFT code, with a search for lower electronic states (3 atoms): 20 s on 8 vCPUs (AMD EPYC).", "ωB97M-V single point of a molecule in our DFT code, with a search for lower electronic states (3 atoms): 66 s on 8 vCPUs (AMD EPYC).", "r²SCAN+rVV10 single point of the bulk crystal in our DFT code, with a search for lower electronic states (5 atoms): 5 s on 16 vCPUs (AMD EPYC).", "rev-vdW-DF2 single point of the bulk crystal in our DFT code, with a search for lower electronic states (5 atoms): 4 s on 16 vCPUs (AMD EPYC).", "RPBE single point of the bulk crystal in our DFT code, with a search for lower electronic states (5 atoms): 5 s on 16 vCPUs (AMD EPYC).", "HSE06-D3(BJ) single point of the bulk crystal in our DFT code, with a search for lower electronic states (5 atoms): 13 s on one H200.", "ωB97M-V single point of the bulk crystal in our DFT code, with a search for lower electronic states (5 atoms): 15 s on one H200."]}